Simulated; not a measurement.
{"formula": "C26H16N8O2", "space_group": "P-1", "property": "spin–orbit splittings at the band edges", "method": {"name": "r²SCAN with spin–orbit coupling", "program": "dft", "known_error": "In our tests on 11 semiconductors with no atom heavier than tellurium, r²SCAN's split-off energies were typically 5% under the measured ones (in Carrier and Wei, arXiv:cond-mat/0403409), while its gaps are usually too narrow, and its spin splittings have had only one test against measurement (Sakano et al., arXiv:1205.3005)."}, "notes": ["The bands, and so the gap, were made self-consistent with spin–orbit coupling, with no atom moved.", "The crystal has an inversion, which with time reversal keeps every level twofold, so no band's spins are split.", "Coordinates of k are in the reciprocal axes of the conventional cell."], "caution": "The crystal's structure or ground state is in some doubt; see the notes after the results.", "structure": {"cell": {"a": 7.542, "b": 8.562, "c": 9.505, "alpha": 74.49, "beta": 80.13, "gamma": 61.67}, "sites": [["C", "2i", 0.0292, 0.2635, 0.1115], ["C", "2i", 0.0601, 0.939, 0.2186], ["C", "2i", 0.0804, 0.0947, 0.2127], ["C", "2i", 0.1307, 0.7975, 0.3382], ["C", "2i", 0.1717, 0.1058, 0.3254], ["C", "2i", 0.2238, 0.8092, 0.4492], ["C", "2i", 0.2474, 0.9608, 0.4451], ["C", "2i", 0.3054, 0.3461, 0.6555], ["C", "2i", 0.395, 0.3198, 0.7843], ["C", "2i", 0.4113, 0.0167, 0.8749], ["C", "2i", 0.4368, 0.4615, 0.7928], ["C", "2i", 0.4472, 0.1606, 0.8916], ["C", "2i", 0.4613, 0.8621, 0.9794], ["H", "2i", -0.0054, 0.9281, 0.131], ["H", "2i", 0.0713, 0.5642, 0.0696], ["H", "2i", 0.1174, 0.6746, 0.3476], ["H", "2i", 0.2027, 0.3306, 0.352], ["H", "2i", 0.2794, 0.6952, 0.5411], ["H", "2i", 0.3195, 0.9669, 0.5314], ["H", "2i", 0.3433, 0.0326, 0.7771], ["H", "2i", 0.4344, 0.7538, 0.965], ["O", "2i", 0.0573, 0.6883, 0.0132], ["N", "2i", 0.0808, 0.3685, 0.1588], ["N", "2i", 0.1703, 0.2706, 0.2883], ["N", "2i", 0.2353, 0.3675, 0.5485], ["N", "2i", 0.4711, 0.5793, 0.7943]], "relaxed_in": "r²SCAN+rVV10", "starting_structure": "a measured one from the Crystallography Open Database"}, "values": {"r²SCAN_gap_without_the_coupling_eV": 0.3, "r²SCAN_gap_with_the_coupling_eV": 0.3, "valence_top_at": "near k = (0.39, −0.06, 0.36)", "conduction_bottom_at": "zone-boundary point k = (0, 0.5, 0.5)", "valence_spin_splitting_meV": 0, "valence_spin_splitting_coefficient_α_eV_Å": 0, "conduction_spin_splitting_meV": 0, "conduction_spin_splitting_coefficient_α_eV_Å": 0}, "ground_state": {"method": "r²SCAN+rVV10", "program": "dft", "energy_above_hull_meV_per_atom": 307, "magnetic_order": "none"}, "notes_on_the_results": {"notes": ["Without the coupling, neither edge is a threefold level that lies clear of the other bands, so no split-off energy is given.", "The remaining notes are on the crystal's structure and ground state.", "Its volume ends 7% smaller than in the measured structure from which it began. The calculation leaves out thermal and zero-point expansion.", "In r²SCAN+rVV10, a gap as narrow as this crystal's is often half the real one, or less."]}, "run_times": {"this_property": ["r²SCAN single point, 2 runs (52 atoms): 10 s (3×3×3 k-mesh) and 30 s (80 k-points) on 16 vCPUs (Intel Xeon).", "r²SCAN single point with band energies, 3 runs (52 atoms, 48 k-points): from 17 s (bands at 30 k-points) to 73 s (bands at 180 k-points) on 16 vCPUs (Intel Xeon), summing to 2.2 min.", "r²SCAN+SOC single point with band energies (52 atoms, 32 k-points, with a search for the band edges over many further k-points): 48 s on 16 vCPUs (Intel Xeon).", "Together these used 59 vCPU-minutes."]}}